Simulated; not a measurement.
{"formula": "MgAl2Se4", "space_group": "R-3m", "property": "point defect", "of": {"defect": "Al vacancy"}, "method": {"name": "r²SCAN+rVV10 supercell at one k-point, searched from several starting structures in PBEsol, corrected for its size, and set against HSE06's band edges", "program": "VASP 6.6.1, with our DFT code for the band edges and the permittivity, and pydefect 0.10.1 for the correction", "known_error": "This sort of defect wasn't checked systematically, but donors' levels deeper than 0.1 eV were 0.4 eV from measured ones on average, and anion vacancies' 0.6 eV; formation energies were 0.5 eV off for Schottky and Frenkel pairs, nearly all in halides, and a like calculation of neutral oxygen vacancies was 0.8 eV off."}, "notes": ["Charges from +1 to −3 were calculated, in a supercell of 49 atoms whose images lie 10.3 Å apart. There, at one mean-value k-point, away from Γ, VASP relaxed 27 defect structures with PBEsol, and then, with r²SCAN+rVV10, the best at each charge that the defect held. A relaxation stops, often at its first step in the second functional, once it is predicted to gain under 4 meV more in the first or 8 meV in the second, and that gain is counted. One that runs out of steps may have up to 50 meV left. The size correction (after Kumagai and Oba) uses a static permittivity of 6.4 to 9.0 by axis.", "At a charge of −1 or above, the vacancy's holes can bond the anions around it in many ways. So further starting structures brought those anions together, or moved one towards the empty site. The most promising new structures, if any, were also relaxed in r²SCAN+rVV10, and count where it finds them clearly lower. A still lower one isn't ruled out.", "The remaining notes are on the crystal's structure and ground state.", "The gap in r²SCAN+rVV10 is typically 20 to 30% too narrow, by our tests."], "caution": "Some of these results are doubtful; see the notes after them.", "values": {"host_band_gap_eV": 2.08, "stable_charges": [1, -1, -2, -3], "further_charges_may_be_stable": true, "transition_levels": [{"charges": "+1/-1", "above_valence_band_eV": 0.68, "below_conduction_band_eV": 1.4}, {"charges": "-1/-2", "above_valence_band_eV": 1.01, "below_conduction_band_eV": 1.07}, {"charges": "-2/-3", "above_valence_band_eV": 1.27, "below_conduction_band_eV": 0.81}], "formation_energy_with_fermi_level_at_valence_band_top_eV": {"+1": 1.04, "0": 1.77, "-1": 2.4, "-2": 3.42, "-3": 4.68}, "formation_energy_with_fermi_level_in_mid_gap_eV": 1.33, "growth_for_these_energies": {"favours_the_defect": "most", "chemical_potentials_from_elements_at_0_K_eV": {"Al": -2.39}, "in_equilibrium_with": ["solid Al₂Se₃ (structure by analogy)", "solid MgSe from the Materials Project", "solid MgSe₂ from the Materials Project"]}, "opposite_growth": {"chemical_potentials_from_elements_at_0_K_eV": {"Al": 0.0}, "in_equilibrium_with": ["elemental Al"], "adds_to_formation_energy_eV": 2.39}, "unpaired_electrons": {"+1": 0, "-1": 0, "-2": 1, "-3": 0}, "capture_of_a_carrier": {"charge_before": -1, "captures": "electron", "zero_phonon_line_eV": 1.07, "relaxation_energy_eV": 1.39, "mean_phonon_energy_meV": 23, "huang_rhys_factor": 60.4, "classical_barrier_to_nonradiative_capture_eV": 0.02, "emission_peak_if_radiative_eV": null, "emission_width_at_300_K_eV": null}}, "structure": {"cell": {"a": 3.875, "c": 38.693}, "sites": [["Mg", "3a", 0, 0, 0], ["Al", "6c", 0, 0, 0.2372], ["Se", "6c", 0, 0, 0.1234], ["Se", "6c", 0, 0, 0.2962]], "relaxed_in": "r²SCAN+rVV10", "starting_structure": "a calculated one from the Materials Project"}, "ground_state": {"method": "r²SCAN+rVV10", "program": "our DFT code", "energy_above_hull_meV_per_atom": 23, "magnetic_order": "none"}, "notes_on_the_results": {"notes": ["Aligned by the mean electrostatic potential, HSE06's valence-band top lies 0.32 eV below r²SCAN+rVV10's, and its conduction-band bottom 0.03 eV above r²SCAN+rVV10's, whose gap is 1.73 eV with the supercell's settings. Unless it is said below, a deep level stays put while those edges move, so its depth changes by that edge's shift.", "The level (+1/−1) takes more than one electron at once, but there the charge 0 lies 0.05 eV higher, so near that a negative U isn't shown.", "At a charge of −3, its 4 nearest Se (at first 2.29 to 2.47 Å away) move by up to 0.1 Å outwards and 0.1 Å inwards. At a charge of −2, with one unpaired electron and 45% of the atoms' spin on one Se, its 4 nearest Se (at first 2.29 to 2.47 Å away) move by up to 0.1 Å outwards and 0.1 Å inwards. At a charge of −1, one Se atom nearby moves 1.1 Å towards the site, and then has 1 Se at 2.43 Å and 2 Al at 2.53 Å, while one other Se atom moves 0.5 Å towards the site. At a charge of +1, one Se atom nearby moves 2.1 Å, and then has 4 Se at 2.62 to 2.85 Å and 2 Al at 2.89 Å.", "These energies put the crystal 3 meV per atom above its competing phases of other formulas, which is within the functional's error, so it is taken as level with them, which narrows the chemical potentials' range or fixes them.", "At a charge of −1 the defect can capture an electron from the conduction-band bottom, which frees 1.07 eV. The atoms then move, by 13.2 amu^½ Å in mass-weighted distance, and give 1.39 eV to phonons, which is more than that, so it gives off no light. Of that relaxation, 0.05 eV is the correction for the cell's size, mostly for the ions' polarisation beyond it. The motion and its forces are only those within the cell. By the forces that set off that motion, the phonons' mean energy is 23 meV, and so the Huang–Rhys factor is 60. The two states' parabolas cross 0.02 eV up, which is the classical barrier to capture without light. Any error in HSE06's gap passes into these energies. Stiff modes rule the phonons' mean energy, so the Huang–Rhys factor is a lower bound. In our tests in GaN, this method's emission peaks were 0.15 to 0.9 eV too low.", "With the Fermi level less than 0.52 eV below the conduction-band bottom its energy is below zero, so it would form until it had pushed the Fermi level back.", "The size correction reaches 2.4 eV, so the energy at a charge of −3 is less sure. Only the nearest neighbours are listed, so longer bonds may be left out.", "The remaining notes are on the crystal's structure and ground state.", "The crystal lies 23 meV per atom above another structure of this formula, one built by analogy with a form of ZnAl₂Se₄, in space group I-4."]}, "run_times": {"this_property": ["Our DFT code, r²SCAN single point, 2 runs (7 atoms): 10 s (256 k-points) and 11 s (64 k-points) on 4 vCPUs.", "Our DFT code, r²SCAN single point with band energies, 3 runs (7 atoms): from 6 s (128 k-points, bands at 4 k-points) to 9 s (64 k-points, bands at 59 k-points) on 4 vCPUs, summing to 23 s.", "Our DFT code, HSE06 single point with band energies (7 atoms, 64 k-points, bands at 2 k-points): 21 s on 16 vCPUs (AMD EPYC).", "Our DFT code, r²SCAN DFPT Γ-point phonons, permittivity and Born charges with their ground state (7 atoms, 98 k-points, 392-point k-mesh for the density and further k-points of its own for the field's response): 3.4 min on 4 vCPUs (Intel Xeon Platinum 8259CL).", "pydefect, finite-size charge corrections, 34 runs: 2 to 4 s each on 4 vCPUs, summing to 74 s.", "Its runs, timed or not, include those on the perfect crystal, and any on an element, but not those behind its hull of competing phases."]}}